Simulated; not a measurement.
{"formula": "Np2H2BrCl3", "space_group": "Pm", "property": "effective masses", "method": {"name": "r²SCAN+rVV10 without spin–orbit coupling or phonons, as the bare bands' conductivity masses, averaged over each edge's carriers at 300 K", "program": "The DFT code and BoltzTraP2 26.3.1"}, "notes": ["The layers lie in the ab plane.", "A carrier's mass is the harmonic mean over directions.", "The distance to the next band is the least at one k-point, among the states within 0.1 eV of the edge.", "A density-of-states mass is that of one band with both spins which would hold as many carriers.", "The moments are held in their order, which a real crystal may have lost at 300 K. Another order, even of nearly the same energy, can halve or double a heavy mass.", "Values are capped at 50 mₑ. A heavier mass is only rough, and the interpolation's noise can make it far too light.", "In reality an actinide's 5f bands are much changed by spin–orbit coupling and by correlation, which are left out, so the figures for any edge that is made of them are only a rough guide.", "Coordinates of k are in the reciprocal axes of the conventional cell.", "The remaining notes are on the crystal's structure and ground state.", "A partly filled 5f shell has several states in r²SCAN, and a calculation can end in one that is up to 0.1 eV per atom above the lowest, with another gap and another ranking of the magnetic orders. An order of the 5f electrons can distort a crystal far more here than it really does: in our tests it strained a cubic one by 3.5%.", "The ground state's moments on neptunium are the spins alone, without the orbital moments that spin–orbit coupling brings. The real moments on neptunium, and their order, may be quite different, or they may vanish.", "r²SCAN puts the filled 5f levels of neptunium too high and the empty ones too low, so the real gap may be much wider than r²SCAN's, as it was by 1.5 to 2 eV in our tests of three dioxides.", "With spin–orbit coupling a gap in r²SCAN+rVV10 is usually too narrow, so it needn't be nearer the real one than the gap without.", "r²SCAN+rVV10 can choose the wrong magnetic order, or give one to a crystal that really has none."], "caution": "Some of these results are doubtful; see the notes after them.", "values": {"electron_mass_mₑ": 11, "electron_masses_by_direction_mₑ": {"along b": 4.3, "along a": 31, "along c": "over 50"}, "electron_mass_within_layers_mₑ": 7.5, "electron_density_of_states_mass_mₑ": 13, "effective_density_of_conduction_states_at_300_K_per_cm3": 1.2e+21, "conduction_bottom_at": "zone-boundary point k = (0.5, 0, −0.5)", "distance_to_the_next_conduction_band_of_its_spin_eV": 0.0, "distance_to_the_conduction_bottom_of_the_other_spin_eV": 0.01, "hole_mass_mₑ": 13, "hole_masses_by_direction_mₑ": {"along b": 4.4, "along a": "over 50", "along c": "over 50"}, "hole_mass_within_layers_mₑ": 8.7, "hole_density_of_states_mass_mₑ": 12, "effective_density_of_valence_states_at_300_K_per_cm3": 1.1e+21, "valence_top_at": "Γ", "distance_to_the_next_valence_band_of_its_spin_eV": 0.01, "distance_to_the_valence_top_of_the_other_spin_eV": 0.0}, "structure": {"cell": {"a": 6.772, "b": 3.911, "c": 13.182, "beta": 90}, "sites": [["Np", "1a", 0, 0, 0], ["Np", "1a", 0.0003, 0, 0.4787], ["Np", "1b", 0.5003, 0.5, 0.479], ["Np", "1b", 0.5001, 0.5, 0.9821], ["H", "1a", 0.3325, 0, 0.9886], ["H", "1a", 0.6678, 0, 0.483], ["H", "1b", 0.1678, 0.5, 0.4831], ["H", "1b", 0.8324, 0.5, 0.9941], ["Br", "1a", 0.3334, 0, 0.6294], ["Br", "1b", 0.834, 0.5, 0.6288], ["Cl", "1a", 0.3338, 0, 0.3455], ["Cl", "1a", 0.6571, 0, 0.1241], ["Cl", "1a", 0.6766, 0, 0.8545], ["Cl", "1b", 0.1569, 0.5, 0.859], ["Cl", "1b", 0.1764, 0.5, 0.1285], ["Cl", "1b", 0.8335, 0.5, 0.3448]], "relaxed_in": "r²SCAN+rVV10", "starting_structure": "a calculated one from the Open Quantum Materials Database"}, "ground_state": {"method": "r²SCAN+rVV10", "program": "dft", "energy_above_hull_meV_per_atom": 0, "magnetic_order": "ferrimagnetic"}, "notes_on_the_results": {"notes": ["Electrons, whose edge lies at the zone-boundary point k = (0.5, 0, −0.5): 4.27 mₑ along b, 31.3 along a and 1000 along c, with a harmonic mean of 11.2. Within the layers the mass runs from 4.27 mₑ along b to 31.3 along a, with a harmonic mean of 7.51. Their density-of-states mass, that of one band with both spins which would hold as many carriers as all their valleys do, is 12.9 mₑ. At the edge's own wavevector, the next band of its spin lies 0.02 eV higher. Among the states within 0.1 eV of the edge, that vertical distance falls to zero. The other spin's edge lies about 0.01 eV higher.", "The valence band comes within 0.02 eV of its top at the zone-boundary point k = (0.5, 0, −0.5) too.", "Holes, whose edge lies at Γ: 4.41 mₑ along b, 450 along a and 8600 along c, with a harmonic mean of 13.1. Within the layers the mass runs from 4.41 mₑ along b to 450 along a, with a harmonic mean of 8.74, or 8.11 with the heavier counted as 50. Their band comes within 0.02 eV of that edge at the zone-boundary point k = (0.5, 0, −0.5), where the gap counts as direct. Their density-of-states mass, that of one band with both spins which would hold as many carriers as all their valleys do, is 12.1 mₑ. At the edge's own wavevector, the next band of its spin lies 0.07 eV lower. Among the states within 0.1 eV of the edge, that vertical distance falls to about 0.01 eV. The other spin's edge lies at about the same level.", "HSE06 puts the conduction bottom at Γ, so the electrons' masses may differ from these.", "The gap of these bands, 1.72 eV, is well under HSE06's, 3.37, so their edges may be other states than the real ones, or have other shapes.", "The remaining notes are on the crystal's structure and ground state.", "The crystal's relaxation began in space group P3m1 with 8 atoms in the primitive cell, and didn't keep that symmetry.", "Its opposed Np moments are equal, as in an antiferromagnet, and it counts as ferrimagnetic only because no symmetry relates their sites.", "Against the structure on which the magnetic orders were first compared, the lowest one's relaxation shifts atoms by up to 0.12 Å."], "on_the_method": {"known_error": "We have no test on magnets or on bands as narrow as its electrons' and holes', whose masses depend strongly on the functional, and whose real carriers often hop as small polarons."}}, "run_times": {"this_property": ["r²SCAN+rVV10 single point with band energies, 4 runs (16 atoms, 144 k-points, spin-polarised): from 4.5 min (bands at 320 k-points) to 13 min (bands at 116 k-points) on 16 vCPUs, summing to 36 min.", "BoltzTraP2, band interpolation and Boltzmann transport (16 atoms, 28 bands, 137 irreducible k-points): 8 s on 4 vCPUs (Intel Xeon).", "Together these used 9.6 vCPU-hours."]}}